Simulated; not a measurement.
{"series": "Ions by the loss of NMe2 from SiI(NMe2)ₙ, in the gas", "what_changes": "the number of NMe2 ligands, n", "about": "These values are gathered from the members' own records, and the series may have further members that aren't given here. A pair of members is compared in the methods that have both. The methods disagree on it if two put it in opposite orders, each by more than any stated margin, and it's otherwise too close to tell if one is within that margin. Signs are counted likewise. A percentage is null where the mean size is within the margin. Agreement between methods doesn't show that they're right.", "quantities": [{"quantity": "the threshold at 0 K of dissociative attachment, with the electron on what is lost, in eV", "methods_and_checks": ["A threshold is the least energy that an electron has to bring for the parts at rest, with no barrier or resonance calculated, and a negative one means that the step gives out energy. Single points in PySCF, in a triple-zeta basis with diffuse functions (quadruple zeta for CCSD(T)), on ωB97X-D3(BJ) structures, with a shared spin–orbit shift and, unless the value is vertical, zero-point energy. A member may never have been made. Each ion has the lowest form that any start reached. Other isomers weren't searched for, and may lie lower. Thresholds of attachment aren't checked against measurements."], "members": [{"member": "e⁻ + SiI(NMe2) → SiI + NMe2⁻", "ωB97M-V": 3.49, "PBE0-D3(BJ)": 3.37, "r²SCAN-D4": 3.26, "B2GP-PLYP-D3(BJ)": 3.46, "CCSD(T)": 3.43}, {"member": "e⁻ + SiI(NMe2)2 → SiI(NMe2) + NMe2⁻", "ωB97M-V": 1.44, "PBE0-D3(BJ)": 1.66, "r²SCAN-D4": 1.64, "B2GP-PLYP-D3(BJ)": 1.59, "CCSD(T)": 1.52}, {"member": "e⁻ + SiI(NMe2)3 → SiI(NMe2)2 + NMe2⁻", "ωB97M-V": 3.7, "PBE0-D3(BJ)": 3.47, "r²SCAN-D4": 3.29, "B2GP-PLYP-D3(BJ)": 3.62}], "agreement": {"margin": 0.05, "all methods": {"on_each_member's_sign": {"agree": 3, "disagree": 0}, "on_each_pair's_order": {"agree": 2, "disagree": 0, "too_close_to_tell": 1}}, "PBE0-D3(BJ) against ωB97M-V": {"on_each_member's_sign": {"agree": 3, "disagree": 0}, "on_each_pair's_order": {"agree": 3, "disagree": 0}, "mean_difference": -0.0433, "mean_absolute_difference_as_percent_of_the_mean_size": 6.6, "mean_absolute_difference_in_changes_between_members_as_percent_of_their_mean_size": 19.9}, "r²SCAN-D4 against ωB97M-V": {"on_each_member's_sign": {"agree": 3, "disagree": 0}, "on_each_pair's_order": {"agree": 2, "disagree": 0, "too_close_to_tell": 1}, "mean_difference": -0.147, "mean_absolute_difference_as_percent_of_the_mean_size": 9.7, "mean_absolute_difference_in_changes_between_members_as_percent_of_their_mean_size": 27.0}, "B2GP-PLYP-D3(BJ) against ωB97M-V": {"on_each_member's_sign": {"agree": 3, "disagree": 0}, "on_each_pair's_order": {"agree": 3, "disagree": 0}, "mean_difference": 0.0133, "mean_absolute_difference_as_percent_of_the_mean_size": 3.0, "mean_absolute_difference_in_changes_between_members_as_percent_of_their_mean_size": 10.2}, "CCSD(T) against ωB97M-V": {"on_each_member's_sign": {"agree": 2, "disagree": 0}, "on_each_pair's_order": {"agree": 1, "disagree": 0}, "mean_difference": 0.01, "mean_absolute_difference_as_percent_of_the_mean_size": 2.8, "mean_absolute_difference_in_changes_between_members_as_percent_of_their_mean_size": 6.8}}}, {"quantity": "the threshold at 0 K of dissociative ionisation, in eV", "methods_and_checks": ["A threshold is the least energy that an electron has to bring for the parts at rest, with no barrier or resonance calculated, and a negative one means that the step gives out energy. Single points in PySCF, in a triple-zeta basis with diffuse functions (quadruple zeta for CCSD(T)), on ωB97X-D3(BJ) structures, with a shared spin–orbit shift and, unless the value is vertical, zero-point energy. A member may never have been made. Each ion has the lowest form that any start reached. Other isomers weren't searched for, and may lie lower. The check that follows covers only the members that are marked as within it. On 16 measured thresholds of dissociative ionisation (of halomethanes, three hydrides and three carbonyls), ωB97M-V is off by a mean of 0.25 eV (2.1%), which passes the limit of 3% that was set beforehand, as do its trends."], "members": [{"member": "e⁻ + SiI(NMe2) → SiI⁺ + NMe2 + 2 e⁻", "ωB97M-V": 11.05, "PBE0-D3(BJ)": 11.1, "r²SCAN-D4": 11.01, "B2GP-PLYP-D3(BJ)": 11.08, "CCSD(T)": 11.12}, {"member": "e⁻ + SiI(NMe2)2 → SiI(NMe2)⁺ + NMe2 + 2 e⁻", "ωB97M-V": 10.2, "PBE0-D3(BJ)": 10.15, "r²SCAN-D4": 10.02, "B2GP-PLYP-D3(BJ)": 10.17, "CCSD(T)": 10.27}, {"member": "e⁻ + SiI(NMe2)3 → SiI(NMe2)2⁺ + NMe2 + 2 e⁻", "ωB97M-V": 9.85, "PBE0-D3(BJ)": 9.71, "r²SCAN-D4": 9.56, "B2GP-PLYP-D3(BJ)": 9.76}], "agreement": {"margin": 0.05, "all methods": {"on_each_member's_sign": {"agree": 3, "disagree": 0}, "on_each_pair's_order": {"agree": 3, "disagree": 0}}, "PBE0-D3(BJ) against ωB97M-V": {"on_each_member's_sign": {"agree": 3, "disagree": 0}, "on_each_pair's_order": {"agree": 3, "disagree": 0}, "mean_difference": -0.0467, "mean_absolute_difference_as_percent_of_the_mean_size": 0.8, "mean_absolute_difference_in_changes_between_members_as_percent_of_their_mean_size": 15.8}, "r²SCAN-D4 against ωB97M-V": {"on_each_member's_sign": {"agree": 3, "disagree": 0}, "on_each_pair's_order": {"agree": 3, "disagree": 0}, "mean_difference": -0.17, "mean_absolute_difference_as_percent_of_the_mean_size": 1.6, "mean_absolute_difference_in_changes_between_members_as_percent_of_their_mean_size": 20.8}, "B2GP-PLYP-D3(BJ) against ωB97M-V": {"on_each_member's_sign": {"agree": 3, "disagree": 0}, "on_each_pair's_order": {"agree": 3, "disagree": 0}, "mean_difference": -0.03, "mean_absolute_difference_as_percent_of_the_mean_size": 0.5, "mean_absolute_difference_in_changes_between_members_as_percent_of_their_mean_size": 10.0}, "CCSD(T) against ωB97M-V": {"on_each_member's_sign": {"agree": 2, "disagree": 0}, "on_each_pair's_order": {"agree": 1, "disagree": 0}, "mean_difference": 0.07, "mean_absolute_difference_as_percent_of_the_mean_size": 0.7, "mean_absolute_difference_in_changes_between_members_as_percent_of_their_mean_size": 0.0}}}, {"quantity": "the threshold at 0 K of dissociative attachment, with the electron on what remains, in eV", "methods_and_checks": ["A threshold is the least energy that an electron has to bring for the parts at rest, with no barrier or resonance calculated, and a negative one means that the step gives out energy. Single points in PySCF, in a triple-zeta basis with diffuse functions (quadruple zeta for CCSD(T)), on ωB97X-D3(BJ) structures, with a shared spin–orbit shift and, unless the value is vertical, zero-point energy. A member may never have been made. Each ion has the lowest form that any start reached. Other isomers weren't searched for, and may lie lower. Thresholds of attachment aren't checked against measurements."], "members": [{"member": "e⁻ + SiI(NMe2) → SiI⁻ + NMe2", "ωB97M-V": 2.54, "PBE0-D3(BJ)": 2.2, "r²SCAN-D4": 2.04, "B2GP-PLYP-D3(BJ)": 2.49, "CCSD(T)": 2.42}, {"member": "e⁻ + SiI(NMe2)2 → SiI(NMe2)⁻ + NMe2", "ωB97M-V": 1.29, "PBE0-D3(BJ)": 1.29, "r²SCAN-D4": 1.22, "B2GP-PLYP-D3(BJ)": 1.42, "CCSD(T)": 1.35}, {"member": "e⁻ + SiI(NMe2)3 → SiI(NMe2)2⁻ + NMe2", "ωB97M-V": 2.05, "PBE0-D3(BJ)": 2.03, "r²SCAN-D4": 1.91, "B2GP-PLYP-D3(BJ)": 2.18}], "agreement": {"margin": 0.05, "all methods": {"on_each_member's_sign": {"agree": 3, "disagree": 0}, "on_each_pair's_order": {"agree": 3, "disagree": 0}}, "PBE0-D3(BJ) against ωB97M-V": {"on_each_member's_sign": {"agree": 3, "disagree": 0}, "on_each_pair's_order": {"agree": 3, "disagree": 0}, "mean_difference": -0.12, "mean_absolute_difference_as_percent_of_the_mean_size": 6.1, "mean_absolute_difference_in_changes_between_members_as_percent_of_their_mean_size": 27.2}, "r²SCAN-D4 against ωB97M-V": {"on_each_member's_sign": {"agree": 3, "disagree": 0}, "on_each_pair's_order": {"agree": 3, "disagree": 0}, "mean_difference": -0.237, "mean_absolute_difference_as_percent_of_the_mean_size": 12.1, "mean_absolute_difference_in_changes_between_members_as_percent_of_their_mean_size": 34.4}, "B2GP-PLYP-D3(BJ) against ωB97M-V": {"on_each_member's_sign": {"agree": 3, "disagree": 0}, "on_each_pair's_order": {"agree": 3, "disagree": 0}, "mean_difference": 0.07, "mean_absolute_difference_as_percent_of_the_mean_size": 5.3, "mean_absolute_difference_in_changes_between_members_as_percent_of_their_mean_size": 14.4}, "CCSD(T) against ωB97M-V": {"on_each_member's_sign": {"agree": 2, "disagree": 0}, "on_each_pair's_order": {"agree": 1, "disagree": 0}, "mean_difference": -0.03, "mean_absolute_difference_as_percent_of_the_mean_size": 4.7, "mean_absolute_difference_in_changes_between_members_as_percent_of_their_mean_size": 14.4}}}]}